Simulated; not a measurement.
{"formula": "Hf3Ge", "space_group": "P4_2/n", "property": "electric field gradients and quadrupole couplings", "method": {"name": "r²SCAN", "program": "dft", "known_error": "In our tests on 74 crystals, 83 quadrupole couplings of various elements lay typically 10% from the measured ones, and within 25% four times in five, though small ones can be far off."}, "notes": ["The gradients are for atoms at rest. Vzz is the tensor's principal value of largest size. A coupling is the size of eQVzz/h, for the isotope's tabulated quadrupole moment Q (Stone, IAEA, INDC(NDS)-0833, 2021). A site's number counts its element's sites in the structure's order.", "Spin–orbit coupling is left out, which can move the gradients at and beside Hf. In our tests it moved some heavy elements' by next to nothing, and Bi's in Bi₂Se₃ by over half."], "caution": "Some of these results are doubtful; see the notes after them.", "values": {"sites": {"Hf1": {"Vzz_1e21_V_per_m2": -8.9, "asymmetry": 0.99, "isotope": "177Hf", "quadrupole_coupling_size_MHz": 725, "highest_NQR_line_MHz": 139}, "Hf2": {"Vzz_1e21_V_per_m2": -17.5, "asymmetry": 0.32, "isotope": "177Hf", "quadrupole_coupling_size_MHz": 1430, "highest_NQR_line_MHz": 303}, "Hf3": {"Vzz_1e21_V_per_m2": 14.1, "asymmetry": 0.21, "isotope": "177Hf", "quadrupole_coupling_size_MHz": 1145, "highest_NQR_line_MHz": 244}, "Ge": {"Vzz_1e21_V_per_m2": 2.56, "asymmetry": 0.58, "Vzz_axis": "towards a neighbouring Hf", "isotope": "73Ge", "quadrupole_coupling_size_MHz": 12.1, "highest_NQR_line_MHz": 1.97}}}, "structure": {"origin_choice": 2, "cell": {"a": 10.936, "c": 5.417}, "sites": [["Hf", "8g", 0.034, 0.5686, 0.2446], ["Hf", "8g", 0.1096, 0.2224, 0.0284], ["Hf", "8g", 0.1428, 0.6677, 0.7242], ["Ge", "8g", 0.0463, 0.2087, 0.5359]], "relaxed_in": "r²SCAN", "starting_structure": "a calculated one from the Materials Project"}, "ground_state": {"method": "r²SCAN", "program": "dft", "energy_above_hull_meV_per_atom": 19, "magnetic_order": "none"}, "notes_on_the_results": {"notes": ["By Löwdin's projections, Ge's p orbital along the axis of Vzz holds 1.08 electrons, and the two across it 1.10 each on average. These counts move charge from anions to cations, so they compare only between sites with like neighbours, and to about 0.03 electron. In our tests an imbalance of under 0.2 electron followed the gradient poorly.", "At Hf1, Hf2 and Hf3, a coarser mesh of k-points may change the gradient by up to a quarter, or by 0.04 × 10²¹ V/m² where it is small.", "Where the asymmetry is near 1, Vzz's sign and axis say little."]}, "run_times": {"this_property": ["r²SCAN single point with electric field gradients, 2 runs (32 atoms): 32 s (80 k-points) and 61 s (160 k-points) on 16 vCPUs (AMD EPYC).", "r²SCAN single point (32 atoms, 160 k-points): 94 s on 16 vCPUs (AMD EPYC).", "Together these used 50 vCPU-minutes."]}}